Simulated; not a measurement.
{"title": "Later ligand exchange, on hydroxylated anatase TiO₂(001), with 4.7 terminal OH per nm²: first TiI₄ binds at O–H and loses I as HI; and in this step the grafted group loses I as HI to another O–H", "sort": "later ligand exchange", "process": "Steps of this sort occur in a precursor's half-cycle of atomic layer deposition. These molecules and this surface are one of many combinations that were calculated for comparison, and need not be a working process.", "equation": "O–H* + O–TiI₃* → (O)₂TiI₂* + HI", "notation": "A star marks what is bound to the surface. The atoms before a grafted atom count the surface's hydrogens that its ligands have taken, and it may be bonded to more.", "surface": "hydroxylated anatase TiO₂(001), with 4.7 terminal OH per nm², carrying the product of O–H* + TiI₄ → O–TiI₃* + HI. Its Ti atom is bonded to one O and one OH of the face's own", "molecules": ["TiI₄, titanium tetraiodide", "HI, hydrogen iodide"], "series": [{"series": "on several surfaces: first TiI₄ binds at X–H and loses I as HI; and in this step the grafted group loses I as HI to another X–H", "what_changes": "the surface", "here": "hydroxylated anatase TiO₂(001), with 4.7 terminal OH per nm²"}, {"series": "on hydroxylated anatase TiO₂(001), with 4.7 terminal OH per nm²: first TiL₄ binds at O–H and loses L as HL; and in this step the grafted group loses L as HL to another O–H", "what_changes": "the ligand L", "here": "I"}, {"series": "on hydroxylated anatase TiO₂(001), with 4.7 terminal OH per nm²: TiI₄ loses one I after another, the first as it arrives from the gas", "what_changes": "the number of ligands already lost", "here": 1}], "method": {"slab": "The slab was cut from the bulk crystal, with 4 trilayers, of which the lowest 2 are held. Split water has opened every third row of its Ti–O–Ti bridges, at places that were sought with the learned potential PET-MAD and ranked in r²SCAN+rVV10. Its back has the same ending, which is held too. The cell has r²SCAN+rVV10's own lattice constants. The spacing of the opened rows is this cell's, and the slab leaves out the real clean face's reconstruction. One OH in six gives no hydrogen bond. For this record DFT relaxed all but the 63 held atoms of the slab's 129 (Ti₃₇H₁₁O₇₈I₃), in a periodic cell of 11.33 by 11.33 Å at 90° (1.28 nm²) that is 27.5 Å high.", "dft": "Plane-wave PAW DFT in our DFT code, with a cutoff of 540 eV (around which the plane waves fade out), a 2×2 mesh of k-points shifted from Γ by 0.5 and 0.5 of a step, Gaussian smearing of 0.01 eV and a dipole correction. Each gas is one molecule in a box, at the same cutoff. Structures were converged on r²SCAN+rVV10's own forces, to 0.03 eV/Å unless a doubt says otherwise, by our optimiser, in which a learned potential only chooses the next point. Each energy is then a single point with a search for lower electronic states, magnetic ones included. The values in HSE06-D3(BJ), rev-vdW-DF2 and RPBE are such single points on r²SCAN+rVV10's structures, and not those methods' own minima or saddles. RPBE has no dispersion term, so can put a state that dispersion binds, as it does a large adsorbed molecule, far too high.", "search": "Paths were searched with the potential PET-MAD (PET-MAD-S 1.6, learned from r²SCAN without spin), with D3(BJ) added. From 27 choices of reacting atoms it relaxed 225 poses with the bonds half made, tried to climb from 33 of them to saddles, and drove the bonds from 20 other starts, and found 25 paths, repeats included. The choices were of these sorts: at an OH bonded to two Ti, with that group's own hydrogen; at an OH bonded to one Ti, with that group's own hydrogen; at an OH bonded to one Ti, with the proton of a neighbour, an OH bonded to one Ti; at an O atom bonded to three Ti, with the proton of a neighbour, an OH bonded to one Ti. A second learned potential made 182 further searches for saddles. 8 of the lowest paths were then tried in DFT. The record gives one that runs downhill from the gas if there is one, and otherwise the lowest, preferring those without side reactions. Each saddle has a negative curvature in DFT, and was followed down on both sides. A lower path, or another reaction altogether, may exist.", "zero_point_terms": "They are harmonic, from the vibrations of 8 atoms at and around the reacting bonds, with all the others held. Each is for r²SCAN+rVV10's own states, and needn't suit a method whose value is between others.", "warnings": "The optimiser's points go through the program's interface for dynamics, which can warn of a trajectory's energy whenever the search jumps to an unrelated structure. A real change of electronic state at a given structure shows against its single point, and is then listed as a doubt."}, "known_errors": ["This sort of step missed our check against measurements. Against 4 measured apparent activation energies, of silanes with silica's OH and of water with Al–CH₃, with zero-point terms added, r²SCAN+rVV10 was off by 0.27 eV on average (31% of their mean size), and too low in 2. On the same structures the error was 0.26 eV (30%) in HSE06-D3(BJ), 0.28 eV (33%) in rev-vdW-DF2, 0.48 eV (56%) in RPBE. Of 5 differences over 0.3 eV between those cases, r²SCAN+rVV10 had the right sign in 3, and was off by 0.45 eV (55%) on average. One reference was measured in supercritical CO₂, and one is our slope through two measured rates. No barrier of a metal precursor, or on a nitride, was checked. As a rough test of energies, one molecule's ligand exchanges in r²SCAN+rVV10 released this share of a whole cycle's measured heat, which includes the film's condensation: 72% for Al₂O₃.", "In 97 random steps of this kind, searched with one potential, a second search with twice the tries found a path more than 0.1 eV lower, or one with no barrier, in 16, where barriers averaged 0.9 eV. Three slower ones hadn't ended, and neither search can find a mechanism that wasn't among its routes.", "On our structures, mostly of non-metals, VASP's single points repeated 133 of r²SCAN+rVV10's barriers to 0.008 eV on average (1% of their mean size), and 159 reaction energies to 0.012 eV (1%). A finer k-mesh moved such values by under 0.01 eV on average (under 1%), and by 0.17 eV at most.", "Energies are electronic ones, extrapolated to no smearing, with no zero-point, thermal or entropy terms and no spin–orbit coupling. They hold for this slab and coverage, and the slab's size wasn't varied for this case."], "reacting_bonds": {"site_and_mechanism": "at an OH bonded to two Ti, with that group's own hydrogen", "bonds_to_form": ["H121–I129"], "bonds_to_break": ["O116–H121"], "bonds_free_to_break_or_stay": ["Ti126–I129"]}, "outcome": "One saddle was found on the path.", "values": [{"quantity": "barrier", "definition": "The energy of the saddle less that of the surface before the step.", "eV": {"r²SCAN+rVV10": 0.41, "HSE06-D3(BJ)": 0.4, "rev-vdW-DF2": 0.34, "RPBE": 0.24}, "agreement": "The slab's 3 methods with dispersion span 0.07 eV, or 17% of r²SCAN+rVV10's value.", "zero_point_term_to_add_eV": {"r²SCAN+rVV10": -0.08}}, {"quantity": "reverse barrier", "definition": "The energy of the saddle less that of the path's end.", "eV": {"r²SCAN+rVV10": 0.27, "HSE06-D3(BJ)": 0.34, "rev-vdW-DF2": 0.29, "RPBE": 0.38}, "agreement": "The slab's 3 methods with dispersion span 0.07 eV, or 26% of r²SCAN+rVV10's value.", "zero_point_term_to_add_eV": {"r²SCAN+rVV10": 0.05}}, {"quantity": "largest rise", "definition": "Each method's own largest rise from one state to a later one, between the reactants and the products, among the states that it calculated. In r²SCAN+rVV10 it's from the surface before the step to the products apart.", "eV": {"r²SCAN+rVV10": 0.43, "HSE06-D3(BJ)": 0.49, "rev-vdW-DF2": 0.34, "RPBE": 0.24}, "agreement": "The slab's 3 methods with dispersion span 0.15 eV, or 35% of r²SCAN+rVV10's value.", "zero_point_term_to_add_eV": {"r²SCAN+rVV10": -0.16}}, {"quantity": "reaction energy", "definition": "The energy of the products apart less that of the surface before the step. It's negative where the step releases energy. The surface after was relaxed from this path's end, and may not be in its lowest form.", "eV": {"r²SCAN+rVV10": 0.43, "HSE06-D3(BJ)": 0.49, "rev-vdW-DF2": 0.3, "RPBE": -0.28}, "agreement": "The slab's 3 methods with dispersion agree on the sign, and span 0.19 eV, or 44% of r²SCAN+rVV10's value. RPBE, without dispersion, has the opposite sign to r²SCAN+rVV10.", "zero_point_term_to_add_eV": {"r²SCAN+rVV10": -0.16}}, {"quantity": "reaction energy before anything leaves", "definition": "The energy of the path's end less that of the surface before the step.", "eV": {"r²SCAN+rVV10": 0.13, "HSE06-D3(BJ)": 0.06, "rev-vdW-DF2": 0.05, "RPBE": -0.14}, "agreement": "The slab's 3 methods with dispersion agree on the sign, and span 0.08 eV, or 62% of r²SCAN+rVV10's value. RPBE, without dispersion, has the opposite sign to r²SCAN+rVV10.", "zero_point_term_to_add_eV": {"r²SCAN+rVV10": -0.13}}, {"quantity": "desorption energy of what leaves", "definition": "The energy of the products apart less that of the path's end. It includes the surface's relaxation afterwards, and no barrier to it was searched for.", "eV": {"r²SCAN+rVV10": 0.3, "HSE06-D3(BJ)": 0.43, "rev-vdW-DF2": 0.25, "RPBE": -0.14}, "agreement": "The slab's 3 methods with dispersion agree on the sign, and span 0.18 eV, or 60% of r²SCAN+rVV10's value. RPBE, without dispersion, has the opposite sign to r²SCAN+rVV10.", "zero_point_term_to_add_eV": {"r²SCAN+rVV10": -0.03}}], "rate_constants": {"about": "log₁₀ of rates in s⁻¹ over one saddle at one site, by harmonic transition-state theory. Each takes its method's energies, and r²SCAN+rVV10's quantum vibrations of the atoms that the zero-point terms cover, with those under 50 cm⁻¹ raised to that. The spread is that of the methods with dispersion. It isn't the whole error, since tunnelling, other paths, anharmonic motion and the other atoms' entropy are left out. None is given where a barrier is too low for the theory, or from a molecule that the method binds by under 3kT. They haven't been checked against measurements, and aren't rates of growth or etching.", "tables": [{"of": "From the surface before the step over the saddle.", "rates": [{"celsius": 100, "log10_per_second": {"r²SCAN+rVV10": 7.9, "HSE06-D3(BJ)": 8.0, "rev-vdW-DF2": 8.8, "RPBE": 10.1}, "spread_in_decades": 0.9}, {"celsius": 200, "log10_per_second": {"r²SCAN+rVV10": 8.8, "HSE06-D3(BJ)": 8.8, "rev-vdW-DF2": 9.5, "RPBE": 10.5}, "spread_in_decades": 0.7}, {"celsius": 300, "log10_per_second": {"r²SCAN+rVV10": 9.3, "HSE06-D3(BJ)": 9.4, "rev-vdW-DF2": 9.9, "RPBE": 10.8}, "spread_in_decades": 0.6}, {"celsius": 400, "log10_per_second": {"r²SCAN+rVV10": 9.8, "HSE06-D3(BJ)": 9.8, "rev-vdW-DF2": 10.3, "RPBE": 11.0}, "spread_in_decades": 0.5}]}, {"of": "Backwards from the path's end over the saddle. The molecule can desorb instead, so this doesn't rank gases by how readily they react.", "rates": [{"celsius": 100, "log10_per_second": {"r²SCAN+rVV10": 7.1, "HSE06-D3(BJ)": 6.3, "rev-vdW-DF2": 6.9, "RPBE": null}, "spread_in_decades": 0.8}, {"celsius": 200, "log10_per_second": {"r²SCAN+rVV10": 7.9, "HSE06-D3(BJ)": 7.3, "rev-vdW-DF2": 7.8, "RPBE": null}, "spread_in_decades": 0.6}, {"celsius": 300, "log10_per_second": {"r²SCAN+rVV10": 8.5, "HSE06-D3(BJ)": 7.9, "rev-vdW-DF2": 8.3, "RPBE": null}, "spread_in_decades": 0.6}, {"celsius": 400, "log10_per_second": {"r²SCAN+rVV10": 8.8, "HSE06-D3(BJ)": 8.4, "rev-vdW-DF2": 8.7, "RPBE": null}, "spread_in_decades": 0.4}]}]}, "notes": ["A separate search over sites and conformers found no product of this equation alone that lies more than 0.05 eV below this path's."], "states": {"about": "All of these are r²SCAN+rVV10's, unless a key names another method. An atom's number is its place in the cell, and a bonded neighbour is any atom within about 1.3 times the sum of the covalent radii, which at a saddle can be a mere contact. Energies count from the surface before the step, with any arriving gas far away. An imaginary wavenumber is from DFT's curvature along a direction that the optimiser's model gave, so its size is a lower limit. Stiff vibrations are the harmonic ones above 1300 cm⁻¹, of the atoms around the reacting bonds alone. A slab's gap and edges are those of the whole thin slab at its k-points, surface states and underside included, so they aren't the material's own. Those points omit Γ, so they can overstate even the slab's gap, and serve only to compare states. Where a molecule has no bound empty level, its LUMO is a state of its box. The dipole is the whole cell's, and is positive where its positive end is on top.", "in_order": [{"state": "the surface before the step", "is": "a minimum", "energy_eV": 0.0, "lengths_Å": {"H121–I129": 2.7, "O116–H121": 0.97, "Ti126–I129": 2.68}, "stiff_vibrations_per_cm": [3646], "bonded_neighbours_Å": {"O116": "H121 0.97, Ti105 1.93, Ti126 2.08", "H121": "O116 0.97", "Ti126": "O123 1.82, O116 2.08, I128 2.55, I129 2.68, I127 2.68", "I129": "Ti126 2.68"}, "bader_charges_e": {"O116": -1.22, "H121": 0.61, "Ti126": 1.95, "I129": -0.49}, "gap_eV": {"r²SCAN+rVV10": 1.2, "HSE06-D3(BJ)": 1.93}, "band_edges_from_the_vacuum_eV": {"r²SCAN+rVV10": {"highest_filled": -6.67, "lowest_empty": -5.47}, "HSE06-D3(BJ)": {"highest_filled": -7.06, "lowest_empty": -5.14}}, "dipole_e_Å": -0.4}, {"state": "the path's start", "is": "a minimum", "energy_eV": 0.0, "lengths_Å": {"H121–I129": 2.64, "O116–H121": 0.97, "Ti126–I129": 2.76}}, {"state": "the saddle", "is": "a saddle", "energy_eV": 0.41, "lengths_Å": {"H121–I129": 2.05, "O116–H121": 1.09, "Ti126–I129": 3.85}, "angles_deg": {"O116–H121–I129": 166, "Ti126–I129–H121": 34}, "imaginary_wavenumber_per_cm": 20, "stiff_vibrations_per_cm": [1749], "bonded_neighbours_Å": {"O116": "H121 1.09, Ti126 1.89, Ti105 1.94", "H121": "O116 1.09, I129 2.05", "Ti126": "O123 1.75, O116 1.89, I127 2.55, I128 2.57", "I129": "H121 2.05"}, "bader_charges_e": {"O116": -1.21, "H121": 0.51, "Ti126": 2.0, "I129": -0.57}, "gap_eV": {"r²SCAN+rVV10": 0.79, "HSE06-D3(BJ)": 1.47}, "dipole_e_Å": -0.48}, {"state": "the path's end", "is": "a minimum", "energy_eV": 0.13, "lengths_Å": {"H121–I129": 1.62, "O116–H121": 2.39, "Ti126–I129": 4.85}, "stiff_vibrations_per_cm": [2266], "bonded_neighbours_Å": {"O116": "Ti126 1.76, Ti105 1.85", "H121": "I129 1.62", "Ti126": "O123 1.76, O116 1.76, I127 2.59, I128 2.60", "I129": "H121 1.62"}, "bader_charges_e": {"O116": -1.11, "H121": -0.03, "Ti126": 2.02, "I129": 0.04}, "gap_eV": {"r²SCAN+rVV10": 1.93, "HSE06-D3(BJ)": 2.68}, "dipole_e_Å": -0.13}, {"state": "the surface after the step", "is": "a minimum", "bonded_neighbours_Å": {"O116": "Ti126 1.76, Ti105 1.84", "Ti126": "O116 1.76, O123 1.76, I127 2.60, I128 2.60"}, "bader_charges_e": {"O116": -1.1, "Ti126": 2.03}, "gap_eV": {"r²SCAN+rVV10": 1.96, "HSE06-D3(BJ)": 2.72}, "band_edges_from_the_vacuum_eV": {"r²SCAN+rVV10": {"highest_filled": -7.03, "lowest_empty": -5.07}, "HSE06-D3(BJ)": {"highest_filled": -7.43, "lowest_empty": -4.72}}, "dipole_e_Å": -0.11}, {"state": "the leaving gas", "is": "a molecule of HI", "lengths_Å": {"H121–I129": 1.61}, "stiff_vibrations_per_cm": [2321], "bonded_neighbours_Å": {"H121": "I129 1.61", "I129": "H121 1.61"}, "bader_charges_e": {"H121": -0.06, "I129": 0.06}, "homo_lumo_gap_eV": {"r²SCAN+rVV10": 5.62, "HSE06-D3(BJ)": 6.2}}]}, "structures": {"about": "Positions in Å of the reacting groups and the atoms that hold them, with the vacuum along +z. The slab is periodic in its plane, so two bonded atoms may be printed a cell apart. The minima and saddles are r²SCAN+rVV10's.", "the path's start": "Ti105 0.00 6.03 15.52; O116 -0.04 5.27 17.31; H121 -0.29 5.97 17.94; O123 0.01 2.82 16.63; Ti126 -0.24 3.45 18.30; I127 -1.34 1.29 19.25; I128 1.96 3.53 19.65; I129 -1.90 5.06 19.82", "the saddle": "Ti105 -0.01 6.03 15.49; O116 -0.23 5.27 17.25; H121 -0.73 5.96 17.92; O123 0.17 2.59 16.86; Ti126 -0.09 3.65 18.22; I127 -1.97 2.60 19.59; I128 1.97 3.79 19.76; I129 -1.87 6.86 19.37", "the path's end": "Ti105 0.00 6.04 15.52; O116 -0.07 5.18 17.16; H121 -0.88 7.06 18.40; O123 0.03 2.41 17.01; Ti126 -0.02 3.74 18.17; I127 -2.07 3.61 19.74; I128 2.04 3.85 19.76; I129 -1.81 8.12 19.19"}, "run_times": ["search for the lowest product with the learned potential PET-MAD and D3(BJ), 2 runs (129 to 131 atoms): 802 to 805 s each on 16 vCPUs (AMD EPYC).", "first guesses at the step's saddles with the learned potential PET-MAD and D3(BJ), 2 runs (129 to 131 atoms): 1,027 to 1,080 s each on 16 vCPUs (AMD EPYC, Intel Xeon).", "relaxations with a learned potential, and not DFT, 2 runs (127 to 129 atoms): 19 to 22 s each on one shared H100.", "checks of the proposed structures with the learned potential PET-MAD and D3(BJ), 3 runs (129 to 131 atoms): 42 to 137 s each on 8 vCPUs (AMD EPYC, Intel Xeon).", "r²SCAN+rVV10 relaxation in our DFT code, with the learned potential PET-MAD choosing the steps, 11 runs (126 to 129 atoms): 74 to 213 s each on 16 vCPUs (AMD EPYC, Intel Xeon).", "r²SCAN+rVV10 single point in our DFT code, with a search for lower electronic states, 16 runs (126 to 129 atoms): 214 to 1,045 s each on 16 vCPUs (AMD EPYC, AMD EPYC 9755, Intel Xeon).", "r²SCAN+rVV10 relaxation of a molecule in our DFT code, with the learned potential PET-MAD choosing the steps, 2 runs (2 to 5 atoms): 23 to 42 s each on 8 vCPUs (Intel Xeon).", "r²SCAN+rVV10 single point of a molecule in our DFT code, with a search for lower electronic states, 2 runs (2 to 5 atoms): 32 to 99 s each on 8 vCPUs (Intel Xeon).", "search for the step's paths with the learned potential PET-MAD and D3(BJ) (129 atoms): 10,166 s on 16 vCPUs (AMD EPYC).", "searches for saddles and their ends with a learned potential, and not DFT, 3 runs (129 atoms): 35 to 377 s each on one shared H100.", "turning groups about their bonds, with no energies: 3 s on 4 vCPUs (AMD EPYC).", "r²SCAN+rVV10 search for saddles and their ends in our DFT code, with the learned potential PET-MAD choosing the steps (129 atoms): 25,627 s on 16 vCPUs (Intel Xeon).", "rev-vdW-DF2 single point of a molecule in our DFT code, with a search for lower electronic states (2 atoms): 16 s on 8 vCPUs (Intel Xeon).", "RPBE single point of a molecule in our DFT code, with a search for lower electronic states (2 atoms): 8 s on 8 vCPUs (Intel Xeon).", "HSE06-D3(BJ) single point of a molecule in our DFT code, with a search for lower electronic states (2 atoms): 17 s on 8 vCPUs (Intel Xeon).", "rev-vdW-DF2 single point in our DFT code, with a search for lower electronic states (129 atoms): 921 s on 16 vCPUs (Intel Xeon).", "RPBE single point in our DFT code, with a search for lower electronic states (129 atoms): 235 s on 16 vCPUs (AMD EPYC 9755).", "HSE06-D3(BJ) single point in our DFT code, with a search for lower electronic states (129 atoms): 36 s on one H100.", "rev-vdW-DF2 single points on 3 structures in our DFT code, with a search for lower electronic states (129 atoms): 1,010 s on 16 vCPUs (Intel Xeon).", "RPBE single points on 3 structures in our DFT code, with a search for lower electronic states (129 atoms): 745 s on 16 vCPUs (Intel Xeon).", "HSE06-D3(BJ) single points on 3 structures in our DFT code, with a search for lower electronic states (129 atoms): 107 s on one H100.", "r²SCAN+rVV10 force constants by finite differences in our DFT code, 4 runs (127 to 129 atoms): 919 to 2,590 s each on 16 vCPUs (AMD EPYC 9755, Intel Xeon).", "r²SCAN+rVV10 force constants by finite differences in our DFT code (2 atoms): 34 s on 8 vCPUs (Intel Xeon)."]}